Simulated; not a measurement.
{"formula": "C12H8CaN2O6", "space_group": "P2_1/c", "property": "band gap", "method": {"name": "HSE06, without phonons or spin–orbit coupling, but for the values that name the coupling", "program": "dft", "known_error": "In our tests on 150 semiconductors to which it gave 1 to 4 eV, HSE06 missed the measured gap by 0.3 eV on average, and was up to about 1 eV too narrow in ionic ones."}, "values": {"band_gap_eV": 3.87, "gap_type": "direct", "valence_top_at": "Γ", "conduction_bottom_at": "Γ", "least_direct_gap_eV": 3.87, "band_gap_with_spin_orbit_eV": 3.87}, "structure": {"cell": {"a": 6.859, "b": 10.884, "c": 7.878, "beta": 106.37}, "sites": [["Ca", "2a", 0, 0, 0], ["C", "4e", 0.0829, 0.2341, 0.3022], ["C", "4e", 0.2271, 0.0524, 0.4931], ["C", "4e", 0.2455, 0.1747, 0.4484], ["C", "4e", 0.3635, 0.0018, 0.6386], ["C", "4e", 0.4134, 0.2403, 0.5479], ["C", "4e", 0.4463, 0.6845, 0.8135], ["O", "4e", 0.0239, 0.6651, 0.3159], ["O", "4e", 0.0611, 0.1515, 0.8113], ["O", "4e", 0.3467, 0.5176, 0.6301], ["N", "4e", 0.475, 0.5676, 0.766], ["H", "4e", 0.1048, -0.0046, 0.4154], ["H", "4e", 0.3065, 0.7258, 0.7358], ["H", "4e", 0.3534, 0.59, 0.1865], ["H", "4e", 0.4356, 0.1642, 0.0196]], "relaxed_in": "r²SCAN+rVV10", "starting_structure": "a measured one from the Crystallography Open Database"}, "ground_state": {"method": "r²SCAN+rVV10", "program": "dft", "energy_above_hull_meV_per_atom": 327, "band_gap_eV": 3.02, "magnetic_order": "none"}, "notes_on_the_results": {"notes": ["Spin–orbit coupling doesn't change the gap in r²SCAN on this structure, and so is taken not to change HSE06's."]}, "run_times": {"this_property": ["HSE06 single point with band energies (58 atoms, 12 k-points, bands at 8 k-points): 57 s on 16 vCPUs (AMD EPYC).", "r²SCAN single point, 2 runs (58 atoms): 11 s (20 k-points) and 19 s (90 k-points) on 16 vCPUs (AMD EPYC).", "r²SCAN single point with band energies, 2 runs (58 atoms, 20 k-points): 9 s (bands at 5 k-points) and 26 s (bands at 74 k-points) on 16 vCPUs (AMD EPYC).", "r²SCAN+SOC single point with band energies (58 atoms, 20 k-points, with a search for the band edges over many further k-points): 33 s on 16 vCPUs (AMD EPYC).", "Together these used 41 vCPU-minutes.", "Of these, the runs added for a study of the band edges with spin–orbit coupling (methods run: r²SCAN, r²SCAN+SOC) used 26 vCPU-minutes.", "A calculation may also rest on runs that weren't added for it."]}}